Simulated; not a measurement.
{"step": "Ti(CH3)Cl3* → Ti(CH2)Cl3* + H*", "face": "γ-TiAl(110)", "about": "Part of a network of reactions for the thermal atomic layer deposition of TiAl on itself. The slab was cut from the crystal at rev-vdW-DF2's lattice (a = 2.808, c = 4.064 Å), and is 8.4 Å thick, with its lowest 57% of atoms held and Al outermost. Its indices are those of the usual four-atom cell, whose a is √2 times that one. In rev-vdW-DF2 it had the lowest surface energy, by only 1 to 3%, of 8 endings of 5 low-index faces that aren't polar, each in its smallest cell, at chemical potentials midway between those of the film's equilibria with its two neighbouring solids. In rev-vdW-DF2's tests of this slab with Cl, CO and an adatom, a finer k-mesh than the energies' moved an energy of adsorption by up to 0.02 eV (1.3%), a wider cell (where the site was the same) by 0.02 eV (1.4%), and more held layers by 0.09 eV (6.0%), where the percentages are of those energies' mean size. The film is taken to be this form of the crystal, though it may grow in another, or be amorphous. The clean slab has no moment in rev-vdW-DF2, but r²SCAN+rVV10 has a magnetic state that is 5 meV an atom lower, which isn't used.", "method": "Plane-wave PAW DFT in our DFT code. rev-vdW-DF2 made the structures and vibrations, from starts that learned potentials proposed, and r²SCAN+rVV10, optB88-vdW and RPBE are single points on those structures. optB88-vdW is close kin to rev-vdW-DF2, so their agreement shows little, and RPBE has no dispersion, so it binds large fragments too weakly. A star marks what is adsorbed. Each fragment is alone in its cell on a clean face, where a film that grows is crowded and rough. Energies are electronic, with no zero-point energy unless they say so. The slab is Al48Ti36, with its lowest 48 atoms held, in a cell of 1.37 nm² by 25 Å, with a dipole correction. Its k-mesh is 2×2 shifted for structures and 3×3 for energies, which are extrapolated from a Gaussian smearing of 0.2 eV. Each energy had a search for lower electronic states. rev-vdW-DF2's also tested for a magnet, and the other methods have spin only where it found one. Wavenumbers are with the slab held still, so by the reduced mass the stretch of a bond to one of its atoms is too low, by up to about half where that atom is much the lighter. Reactants and products are each at their lowest found, and apart, from runs that aren't among those timed here. For a metal complex that any cycle doses, a whole silane, H2, O2, O3 and N2O, that is only among the forms in which it lands from the gas. Free molecules and solids were relaxed in rev-vdW-DF2 too, in cells and meshes of their own, and each method has one cutoff for them and the slab. Atoms count as bonded within 1.22 times the sum of their covalent radii plus 0.1 Å, and hollows of different stacking aren't told apart.", "search": "The learned potential PET-MAD began 18 scans and 40 guesses with the bonds half made, and refined the lowest, which it also tried at 24 other places. Another learned potential climbed from 32 copies of the lowest tops. DFT tried 3 of the lowest paths, and a lower one may exist. Moves between sites and conformers are taken to be faster than the step. One calculator jumped between all these structures, which is the likely cause of any warning on its trajectory's energy.", "known_errors": ["Against 15 barriers of small molecules on Ru, Rh, Ir and NiAl, derived from measurements (three are those of functionals that match molecular beams, one of them RPBE), the mean absolute error was 0.41 eV (46% of the mean size) in rev-vdW-DF2, 0.50 (55%) in r²SCAN+rVV10, 0.35 (39%) in optB88-vdW and 0.16 (18%) in RPBE. On average rev-vdW-DF2 put the 7 from the gas 0.56 eV (77%) too low, the 5 splittings on the surface 0.29 eV (31%) too low and the 3 recombinations 0.28 eV (22%) too high. In rev-vdW-DF2, 29 differences between them of over 0.2 eV (0.87 on average) were 58% off, and 86% had the right sign. So rev-vdW-DF2 missed our pass mark (0.2 eV and 25%, with differences under 50% off and 85% right in sign). RPBE met it. Trends between faces are barely tested. No measured case had a halogen, a precursor or a large ligand, or was on Mo or a silicide.", "In all 26 whole reactions that were checked against tabulated enthalpies (of metal halides, carbonyls and RuO₄), all four methods put the way from the gaseous precursor to the film too far uphill, by a mean 1.6 to 1.9 eV a molecule (47% to 57% of the mean size). Their spread doesn't show this error, and how it's shared among the steps is unknown.", "A random 162 steps were searched again on PET-MAD alone, about three times as hard and from another seed. In rev-vdW-DF2 its top was over 0.1 eV lower (about 14% of a typical barrier) in 24, and that much higher in 11. Only 10 of the lower ones were converged saddles that lead to the products, and those were at most 0.5 eV lower.", "As a test of the program alone, VASP made r²SCAN+rVV10 single points on the same structures for 1099 steps of smaller fragments without spin. Its barriers differed from our DFT code's by a mean 0.004 eV (0.6% of their mean size), and by at most 0.03."], "outcome": "The top is a saddle that was converged on DFT's forces, with a negative curvature along its mode. DFT relaxations from its two sides gave the structures before and after it. Those could stop at 0.05 eV/Å, so either may be a shelf and no true minimum.", "top_above_the_reactants_eV": {"rev-vdW-DF2": 1.41, "r²SCAN+rVV10": 1.47, "optB88-vdW": 1.42, "RPBE": 1.46, "range": "0.06 eV, 4% of their mean size (0.06 eV without RPBE)"}, "top_above_the_free_molecule_eV": {"rev-vdW-DF2": -0.95, "r²SCAN+rVV10": -1.04, "optB88-vdW": -0.97, "RPBE": 0.33, "range": "1.37 eV, 167% of their mean size (0.09 eV without RPBE)", "signs": "differ, but only by RPBE's"}, "reaction_energy_eV": {"rev-vdW-DF2": 0.05, "r²SCAN+rVV10": 0.06, "optB88-vdW": 0.09, "RPBE": 0.3, "range": "0.25 eV, 200% of their mean size (0.04 eV without RPBE)", "signs": "agree"}, "rates": {"about": "By transition-state theory, at kT/h over the highest in free energy of the top and the two sides, with no tunnelling, diffusion or count of equivalent paths. Where two fragments meet, a constant is per site, and is to be multiplied by both coverages. The adsorbate's atoms vibrate harmonically on a rigid slab, with imaginary modes and those under 50 cm⁻¹ raised to that, which understates the entropy of what is loosely bound.", "°C": [200, 300, 400], "forward": {"rev-vdW-DF2_zero_point_change_to_the_top_eV": -0.18, "rev-vdW-DF2_prefactor_over_the_top_at_300_°C_per_s": "6.7e+12", "log10_rate_constant_per_s": {"rev-vdW-DF2": [-0.4, 2.0, 3.6], "r²SCAN+rVV10": [-1.0, 1.5, 3.2], "optB88-vdW": [-0.4, 1.9, 3.6], "RPBE": [-0.9, 1.5, 3.3], "range": [0.6, 0.5, 0.4], "range_without_RPBE": [0.6, 0.5, 0.4]}}, "backward": {"rev-vdW-DF2_zero_point_change_to_the_top_eV": -0.02, "rev-vdW-DF2_prefactor_over_the_top_at_300_°C_per_s": "1.0e+13", "log10_rate_constant_per_s": {"rev-vdW-DF2": [-1.4, 1.2, 3.0], "r²SCAN+rVV10": [-1.9, 0.8, 2.6], "optB88-vdW": [-1.0, 1.5, 3.3], "RPBE": [0.8, 3.0, 4.5], "range": [2.7, 2.2, 1.9], "range_without_RPBE": [0.9, 0.7, 0.7]}}, "from_the_gas": {"about": "Of an ideal gas that is trapped at every collision, and then either leaves or takes this step, on 15 sites a nm².", "collisions_per_site_and_s_at_10_Pa": [6200.0, 5600.0, 5200.0], "log10_chance_per_collision": {"rev-vdW-DF2": [0.0, 0.0, 0.0], "r²SCAN+rVV10": [0.0, 0.0, 0.0], "optB88-vdW": [0.0, 0.0, 0.0], "RPBE": [-8.4, -7.8, -7.4], "range": [8.4, 7.8, 7.4], "range_without_RPBE": [0.0, 0.0, 0.0]}}}, "in_rev-vdW-DF2": {"apart": {"Ti(CH3)Cl3*": "Ti to 4 Al and 1 Ti; C to 1 Al; Cl to 1 Al (×3)", "Ti(CH2)Cl3*": "Ti to 4 Al and 1 Ti; C to 2 Al and 1 Ti; Cl to 1 Al (×3)", "H*": "H to 1 Al and 2 Ti"}, "along_the_path": {"before": {"eV_against_the_top_on_the_structures_mesh": -1.41, "parting_C2–H4_Å": 1.1, "bonded": "Ti to 4 Al and 1 Ti; C to 1 Al; Cl to 1 Al (×3)"}, "top": {"eV_against_the_top_on_the_structures_mesh": 0.0, "parting_C2–H4_Å": 1.78, "bonded": "Ti to 4 Al and 1 Ti; C to 1 Al; H to 2 Al; Cl to 1 Al (×3)"}, "after": {"eV_against_the_top_on_the_structures_mesh": -0.76, "parting_C2–H4_Å": 2.83, "bonded": "Ti to 4 Al and 1 Ti; C to 1 Al; H to 2 Al and 1 Ti; Cl to 1 Al (×3)"}}, "at_the_top": {"bonds_to_the_slab_Å": {"Ti1–Al(s)": [2.75, 2.96, 2.97, 3.05], "Ti1–Ti(s)": [2.83], "C2–Al(s)": [2.09], "H4–Al(s)": [1.77, 1.94], "Cl6–Al(s)": [2.35], "Cl7–Al(s)": [2.35], "Cl8–Al(s)": [2.33]}, "own_bonds_Å": {"Ti1–C2": 2.12, "C2–H3": 1.1, "C2–H5": 1.1, "Ti1–Cl6": 2.44, "Ti1–Cl7": 2.45, "Ti1–Cl8": 2.52}, "bader_charge_e": -2.39, "bader_charges_e": {"Ti1": 1.32, "C2": -0.88, "H3": 0.03, "H4": -0.59, "H5": 0.04, "Cl6": -0.76, "Cl7": -0.77, "Cl8": -0.78}, "work_function_eV": {"clean": 4.29, "with_it": 4.65}, "d_band_centre_of_the_bonded_atoms_when_clean_eV": 1.13, "largest_move_of_a_slab_atom_Å": 0.17, "wavenumbers_cm-1": "1080i 59 77 86 139 143 162 178 182 192 214 237 285 298 344 467 523 558 783 843 1246 1292 2961 3043", "structure_Å": "Ti1 0.00 0.00 1.62; C2 1.43 1.50 2.09; H3 0.89 2.42 2.36; H4 2.40 2.59 1.07; H5 2.22 1.26 2.81; Cl6 1.67 -1.58 2.43; Cl7 -1.75 1.53 2.41; Cl8 -1.66 -1.71 2.44; Ti(s) -0.14 -0.15 -1.21; Al(s) 1.99 -1.60 0.10; Al(s) -2.17 -1.58 0.17; Al(s) 1.95 1.18 0.09; Al(s) -2.21 1.26 0.12; Al(s) 1.92 4.11 -0.04"}}, "run_times": ["a search for a fragment's poses with the learned potential PET-MAD (92 atoms): 930 s on 16 vCPUs (AMD EPYC).", "a search for a step's saddles with the learned potential PET-MAD (92 atoms): 965 s on 16 vCPUs (AMD EPYC).", "rev-vdW-DF2 search for a saddle and its ends in our DFT code, with the learned potential PET-MAD choosing the steps, 2 runs (92 atoms): 437 to 696 s each on 16 vCPUs (AMD EPYC).", "rev-vdW-DF2 relaxation of a slab in our DFT code (84 atoms): 24 s on 16 vCPUs (AMD EPYC).", "rev-vdW-DF2 single point on a slab in our DFT code, with a search for lower electronic states, 3 runs (84 to 92 atoms): 22 to 293 s each on 16 vCPUs (AMD EPYC).", "r²SCAN+rVV10 single point on a slab in our DFT code, with a search for lower electronic states, 2 runs (84 to 92 atoms): 85 to 147 s each on 16 vCPUs (AMD EPYC).", "optB88-vdW single point on a slab in our DFT code, with a search for lower electronic states, 2 runs (84 to 92 atoms): 35 to 48 s each on 16 vCPUs (AMD EPYC).", "RPBE single point on a slab in our DFT code, with a search for lower electronic states, 2 runs (84 to 92 atoms): 26 to 34 s each on 16 vCPUs (AMD EPYC).", "searches for saddles and their ends with a learned potential, and not DFT (92 atoms): 24 s on one shared H100.", "rev-vdW-DF2 force constants of an adsorbate by finite differences in our DFT code, 2 runs (92 atoms): 303 to 428 s each on 16 vCPUs (AMD EPYC)."]}